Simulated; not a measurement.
{"formula": "Ba2DyUO6", "space_group": "I4/m", "property": "refractive index and optical absorption", "method": {"name": "r²SCAN+U by independent particles, moved to HSE06's gap, without excitons, local fields, phonons or spin–orbit coupling", "program": "our DFT code", "known_error": "We have no test on magnets or with 4f electrons held in the core, and in our tests on 54 other crystals with direct gaps over 1.2 eV, it missed the refractive index measured below the gap by 3% on average."}, "notes": ["Spin–orbit coupling, which is left out, splits a partly filled f shell, and may change the gap and this spectrum markedly.", "The onsets share the error of HSE06's gap. We have no test on such magnets, and in our tests on four magnetic dioxides of actinides HSE06 missed the measured gap by 0.3 eV on average.", "The remaining notes are on the crystal's structure and ground state.", "Dy is calculated as trivalent, with its 4f electrons held in the core, so their moment and levels are left out. Its PAW file is pslibrary's, regenerated with an added f projector that was set by agreement with VASP.", "The ground state's moments on uranium are the spins alone, without the orbital moments that spin–orbit coupling brings. The real moments on uranium, and their order, may be quite different, or they may vanish.", "The ground state's band edges weren't searched for again with spin–orbit coupling, so its gap with that may be too wide. VASP's runs for spin–orbit coupling didn't start from the ground state's filling of the orbitals, and with a U they may have ended in others.", "In our tests on UO₂, CeO₂ and CeF₃, the gap in r²SCAN+U was about 1 to 3 eV too narrow (against the measured gaps in Chen and Kaltsoyannis, J. Phys. Chem. C 126, 11426, 2022; Lukens et al., Chemical Science, 2023; and Itoh et al., Journal of Luminescence, 2009).", "With spin–orbit coupling a gap in r²SCAN+U is usually too narrow, so it needn't be nearer the real one than the gap without.", "The ground state's values with spin–orbit coupling are our DFT code's without it, plus the changes that VASP finds in r²SCAN+U, since our DFT code can't add it with our PAW files that hold 4f electrons in the core.", "r²SCAN+U can choose the wrong magnetic order, or give one to a crystal that really has none."], "caution": "The crystal's structure or ground state is in some doubt; see the notes after the results.", "structure": {"cell": {"a": 6.116, "c": 8.814}, "sites": [["Ba", "4d", 0, 0.5, 0.25], ["Dy", "2a", 0, 0, 0], ["U", "2b", 0, 0, 0.5], ["O", "4e", 0, 0, 0.2554], ["O", "8h", 0.2041, 0.3078, 0]], "relaxed_in": "r²SCAN+U (U = 1 eV on uranium)", "starting_structure": "a calculated one from the Alexandria database"}, "values": {"refractive_index_at_long_wavelengths": 1.98, "electronic_permittivity": 3.94, "refractive_index_at_589_nm": 2.02, "refractive_index_at_589_nm_by_polarisation": {"across c": 2.01, "along c": 2.04}, "birefringence_at_long_wavelengths": 0.024, "birefringence_at_589_nm": 0.025, "abbe_number": 38, "onset_of_direct_absorption_at_1_per_μm_eV": 5.53, "onset_above_band_gap_eV": 1.51, "onset_of_direct_absorption_at_10_per_μm_eV": 5.72, "direct_absorption_at_589_nm_per_μm": 0, "efficiency_of_an_ideal_solar_cell_0.5_μm_thick_by_direct_absorption_percent": 0.0}, "ground_state": {"method": "r²SCAN+U", "program": "our DFT code", "energy_above_hull_meV_per_atom": 0, "magnetic_order_without_4f_moments": "antiferromagnetic", "kind_of_order_is_decided_in_this_method": false}, "notes_on_the_results": {"notes": ["Every transition is moved up by 1.21 eV, which makes the least direct gap 4.02 eV, as in HSE06. That is also its band gap, to within 0.02 eV.", "The transition across r²SCAN+U's least direct gap is forbidden or nearly so: its Kane energy 2|p|²/m is under 0.01 eV. No transition at that point up to 3.0 eV higher has a mean Kane energy of 1 eV.", "Direct absorption that is under 1 per μm, but can still matter in a thick piece, begins at the least direct gap of 4.02 eV.", "The polarisations' onsets lie close together: their spread, from where one reaches 1 per μm to where all do, is 0.04 eV.", "Up to 11 eV, the mean ε₂, smoothed by 0.1 eV, has peaks of 3.5 at 6.2 eV and 8.0 at 8.8 eV.", "In a magnet one shift for all transitions is crude, and those within an ion's own shell, which colour many such crystals, are missing. With uranium, spin–orbit coupling could lower the edge by anything from almost nothing to about 1.2 eV, and no value from this spectrum is corrected for that. If p, d or f levels of uranium form a band edge, spin–orbit coupling mixes them, which can brighten a weak or forbidden transition, though not one that parity forbids. The 4f electrons of Dy are held in the core, so every transition from or to them is missing, and the real crystal can absorb light below these onsets. r²SCAN+U misplaces the f levels of uranium, so the transitions from or to them are unreliable.", "The remaining notes are on the crystal's structure and ground state.", "The magnetic order is undecided, since the lowest states are too close to rank with confidence.", "The gap depends on the order: in r²SCAN+U and on the same k-points, another state, with a net moment of 1.0 μB per formula unit, has a gap that is 0.07 eV narrower."]}, "run_times": {"this_property": ["Our DFT code, HSE06 single point with band energies, 2 runs (20 atoms, 24 k-points, bands at 4 k-points, spin-polarised): 8.1 to 10 min each on 16 vCPUs (Intel Xeon).", "Our DFT code, PBEsol+U single point, 2 runs (20 atoms, 12 k-points, spin-polarised): 22 to 32 s each on 4 vCPUs (Intel Xeon).", "Our DFT code, PBEsol+U search for the lowest filling of the orbitals (20 atoms, 12 k-points, spin-polarised, light settings): 53 s on 4 vCPUs (Intel Xeon).", "Our DFT code, r²SCAN+U single point with independent-particle optics, 2 runs (20 atoms, 108 k-points, spin-polarised): 24 s (1 k-point for the optics, 88 empty bands) and 46 min (122 empty bands, k·p interpolation between the k-points) on 16 vCPUs.", "Together these used 17 vCPU-hours."]}}